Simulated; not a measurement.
{"title": "A matched pair for the selective deposition of Mo: MoCl₅, with butanal as the inhibitor, on Co(0001) and on SiO₂", "precursor": "MoCl₅ [molybdenum pentachloride]", "inhibitor": "butanal", "co-reactant": "H₂ [hydrogen]", "series": ["Selective deposition: MoCl₅ [molybdenum pentachloride], after butanal, on two surfaces. The first is each member in turn, and the second is amorphous SiO₂ with 4.1 OH per nm²", "Selective deposition: MoCl₅ [molybdenum pentachloride], after each inhibitor, on two surfaces. The first is bare Co(0001), and the second is amorphous SiO₂ with 4.1 OH per nm²"], "method": "Plane-wave PAW DFT, on periodic slabs. Learned potentials quenched any glass and proposed the poses and paths, and r²SCAN+rVV10 refined the lowest, so it gives the structures, bond lengths and charges. The other functionals' energies are single points on those structures, with hybrids only where the slab has a gap. A lower pose or path may exist, and only a few sorts of first reaction were searched. On a layer those were up to three sorts at what is left of the surface, and one attack on the inhibitor.", "known_errors": "Such calculations failed our test of whether they predict a measured selectivity. A kinetic rule, which we fixed beforehand, turned their energies into a call of growth on one surface, on the other, or with no selectivity. It was right for 22 of 50 published cases (44%), where always saying “no selectivity” is right for 25. Of the 25 selective cases it got 6 and had 3 backwards, and it called 9 of the other 25 selective. Where all the functionals agreed it was right for 19 of 38. On 24 further cases it got 11, as does that same guess. This tests the slabs, the energies and that rule together, and says nothing of any one energy's accuracy. The simpler comparisons of rates that are given here weren't tested themselves, and neither they nor the methods' agreement should be read as a forecast of whether or where a film grows. Each surface is one small, ideal patch, which is taken to stay as it is. A rate is that of the most reactive site that was found, however scarce, so a face with few such sites can seem as reactive as one with many. Steps, grain boundaries, dirt, later reactions, the precursor's decomposition in the gas and the growth of nuclei are left out, so a ratio of first steps' rates isn't a film's selectivity. This method's transition states missed our check against measurements: r²SCAN+rVV10 put 18 of 19, mostly of small molecules on silicon and metals, lower against the gas than experiments do, and was off by 0.38 eV on average (76% of their mean size, or 3.7 decades in a rate at 250 °C), and rev-vdW-DF2 by 0.30 eV (59%). A second check judged r²SCAN+rVV10's mean errors by pass marks that we fixed beforehand. Its measurements are mostly of small molecules, and its desorptions mostly of weakly bound ones, near 200 K. The 55 free-energy barriers to desorption from metals were 22% off, mostly too high, which passes, but is no better than guessing one value for all (rev-vdW-DF2 was 30% off, mostly too low, and misses). Without Au and Ag r²SCAN+rVV10's error is 32%, which would miss. The 31 on bare oxides and graphite were 18% off, which passes (rev-vdW-DF2 was 29% off, and misses). The 20 prefactors of desorption were 1.5 decades off, mostly too high, which only just passes, but is no better than guessing one value for all. The 16 free-energy barriers to a first reaction on metals were 26% off, mostly too low, which misses (rev-vdW-DF2 was 26% off, mostly too low, and misses). The 14 free-energy barriers to a layer's decomposition on metals were 51% off, mostly too high, which misses, and is no better than guessing one value for all (rev-vdW-DF2 was 50% off, and misses). The worst was four times too high, in a perfect layer that left its fragments no free site, and 3 more layers gave no value. The 10 chances that a precursor reacts at a collision were 4.2 decades off, too high in 8, which misses, and is no better than guessing one value for all (rev-vdW-DF2 was 4.0 decades off, too high in 8, and misses). About half of those references are our estimates from the dose that saturates a face, whereas the calculation is for its best site. The 12 chances that H₂ or CH₄ reacts at a collision with a metal were 1.6 decades off, too high in 12, which passes (rev-vdW-DF2 was 1.0 decades off, too high in 10, and passes). The 43 full layers' densities were 27% off, which misses. On metals the outcome was right for 42 of 43 molecules that react on heating, and 18 of 27 that leave whole, which misses. Another 5 of its slowest cases hadn't ended. No rate was checked for a precursor of Mo, Ru or Hf, on a native oxide, or for any precursor on a layer. The SiO₂ slab isn't in its lowest form. The values here count from the slab as it was prepared, unless they say otherwise.", "definitions": "Energies are electronic ones, in eV, with no zero-point term. A binding energy, a top and a reaction energy count from the surface and the molecule apart, and are negative where they lie lower. A reaction's top is its highest saddle, or what stands in for one, and its products may lie higher still. Its barrier is that top above the whole molecule's bound state, as it's given. No barrier was searched between that state and the gas or a path's start, so the desorption barrier is taken as the binding's size. A reaction's values are those of the site where its path was followed, and its product may lie lower at another. A table of the fastest reaction's rates takes each method's own fastest at each temperature. But on a layer each reaction's way in from the gas was followed too, and gives the top where it's the harder step. A layer's loss counts from the intact layer, with any co-reactant apart. It's that of one of the better-held molecules, so a weaker one may go sooner, and the last ones later. A method that has no value for it is given r²SCAN+rVV10's in the fates. Those and the uptakes are a freshly dosed layer's, before any co-reactant. A star marks what is bound to the surface, and ·H a molecule or ligand that has taken up a hydrogen.", "rates": {"about": "Rates are by transition-state theory, from each named method's energies on r²SCAN+rVV10's structures, with a value for each temperature. The spread is the range of the methods' logarithms. rev-vdW-DF2 and optB88-vdW are close kin, so their agreement shows little. Gases are ideal, with their translation, rigid rotation, symmetry number and spin. Calculated vibrations are r²SCAN+rVV10's harmonic ones, of the whole molecule and of the surface's light atoms that it engages. A small imaginary one counts as real, and any under 50 cm⁻¹ is raised to that. Vibrations from the clean face are r²SCAN+rVV10's harmonic ones for the same sort of state without the inhibitor, so they leave out any entropy that crowding takes. Estimated vibrations come from a rule of ours, which turns a gas's rigid motions into soft vibrations and is fitted to calculated ones, so their prefactors are only typical ones. On 919 calculated states, most of them outside that fit, it misses the free energy's thermal part by 12% on average (about 13-fold in a rate at 280 °C), and by far more with bulky ligands, so it's shifted to match a like calculated state where there is one. Every site is taken to cover 0.2 nm², to match the calculated one, to ignore its neighbours and to trap each molecule that strikes it while it's empty. Desorption follows from that by detailed balance. “At once” marks a constant over kT/h, about 10¹³ s⁻¹, where this theory fails and no spread is given. A reaction's rate is how fast an unreacted site is converted for good, if that were its only reaction. A product can fall back until its by-product leaves, or until a further step uses it up, which is assumed to take a second. Only the time that a site spends unreacted is counted, unless a reaction's note says otherwise, so a rate can exceed that step's. A reaction with no barrier, whose product lies below the bound molecule, is taken straight from the gas, with no wait as that molecule, so its rate is an upper limit. A layer's group that leaves as a molecule counts as lost only once it's in the gas. An H atom that splits off an arriving molecule on a metal is assumed not to return. The rate includes the wait for a molecule, so it can't exceed the collisions, and methods that all reach that limit may still differ on the barrier. Tunnelling, other conformers and a weakly bound molecule's free gliding are left out, so the spread isn't the whole error. These are single steps on an ideal face, and not rates of growth.", "celsius": [250, 400, 550], "pressures_Pa": {"precursor": 10, "inhibitor": 100, "co-reactant": 100}}, "surfaces": {"Co(0001)": {"is": "bare Co(0001)", "work_function_eV": {"r²SCAN+rVV10": 5.11}}, "SiO₂": {"is": "amorphous SiO₂ with 4.1 OH per nm²", "note": "This is one patch of 1.5 nm² of one glass, whose sites differ from each other and from other patches'. It has strained small rings, and hollows about 5 Å deep.", "slab's_band_edges_from_the_vacuum_eV": {"r²SCAN+rVV10": {"highest_filled": -8.15, "lowest_empty": -1.93}, "HSE06-D3(BJ)": {"highest_filled": -9.09, "lowest_empty": -1.75}}}}, "precursor_on_the_clean_surfaces": {"Co(0001)": {"cell": "0.84 nm², 64 atoms before the gas, 3×3 k-points and 510 eV", "doubts": ["Some of these results are doubtful; see the notes after them."], "whole_molecule": {"held_by": "3 bonds between its Mo and the face's Co and 10 bonds between its Cl and the face's Co", "shortest_distances_Å": {"its Mo to the face's Co": 2.64, "its Cl to the face's Co": 2.32}, "its_most_stretched_bond": "Mo–Cl, by 22%", "bader_charge_of_the_bound_molecule_e": -1.38, "binding_energy_eV": {"r²SCAN+rVV10": -4.72, "rev-vdW-DF2": -3.93, "optB88-vdW": -3.9, "spread": "0.82 eV (17%)"}, "vibrations": "calculated", "desorption": {"log10_prefactor_per_second_at_400_C": 17.1, "log10_rate_constant_per_second": {"r²SCAN+rVV10": [-27.1, -17.2, -11.0], "rev-vdW-DF2": [-19.4, -11.3, -6.1], "optB88-vdW": [-19.2, -11.0, -5.9], "spread": [7.9, 6.2, 5.1]}}}, "fastest_reaction_by_r²SCAN+rVV10_at_400_C": {"equation": "MoCl₅ → MoCl₄* + Cl*", "doubts": ["Some of these results are doubtful; see the notes after them."], "sort": "scission of its Mo–Cl bond", "bader_charge_of_the_gas's_atoms_at_its_end_e": -1.61, "reaction_energy_eV": {"r²SCAN+rVV10": -5.56, "rev-vdW-DF2": -4.76, "optB88-vdW": -4.7, "spread": "0.86 eV (15%)"}, "vibrations": "calculated", "notes_on_the_results": {"doubts": ["No barrier was found on the path to its product, so its rate is an upper limit.", "Its reaction energy is that of a lower form of the product, to which no way was calculated."]}}, "notes_on_the_results": {"doubts": ["The bound molecule has a bond far longer than in the gas (Mo–Cl, by 22%), so it's only loosely called whole."]}}, "SiO₂": {"cell": "1.45 nm², 101 atoms before the gas, 1×1 k-points and 540 eV", "whole_molecule": {"held_by": "1 bond between its Mo and the face's O and 1 hydrogen bond between its Cl and the face's H", "shortest_distances_Å": {"its Mo to the face's O": 2.28, "its Cl to the face's H": 2.11}, "bader_charge_of_the_bound_molecule_e": -0.04, "binding_energy_eV": {"r²SCAN+rVV10": -1.08, "rev-vdW-DF2": -0.9, "optB88-vdW": -1.18, "HSE06-D3(BJ)": -1.15, "spread": "0.28 eV (26%)"}, "vibrations": "calculated", "desorption": {"log10_prefactor_per_second_at_400_C": 17.6, "log10_rate_constant_per_second": {"r²SCAN+rVV10": [8.3, 10.4, 11.7], "rev-vdW-DF2": [10.0, 11.7, 12.8], "optB88-vdW": [7.4, 9.7, 11.1], "HSE06-D3(BJ)": [7.6, 9.9, 11.3], "spread": [2.6, 2.0, 1.7]}}}, "fastest_reaction_by_r²SCAN+rVV10_at_400_C": {"equation": "O–H* + MoCl₅ → O–MoCl₄* + HCl", "doubts": ["Some of these results are doubtful; see the notes after them."], "sort": "exchange of its Cl with the face's O–H", "lengths_at_its_top_Å": {"O–H, parting": 1.83, "H–Cl, forming": 1.31, "Mo–O, forming": 1.96}, "reaction_energy_with_the_by_product_in_the_gas_eV": {"r²SCAN+rVV10": -0.2, "rev-vdW-DF2": -0.15, "optB88-vdW": -0.4, "HSE06-D3(BJ)": -0.35, "spread": "0.25 eV (125%)"}, "the_same_with_the_product_settled_to_a_lower_form_which_the_rates_do_not_use_eV": {"r²SCAN+rVV10": -0.67, "rev-vdW-DF2": -0.5, "optB88-vdW": -0.65, "HSE06-D3(BJ)": -0.72, "spread": "0.22 eV (33%)"}, "desorption_barrier_of_the_by_product_eV": {"r²SCAN+rVV10": 0.34, "rev-vdW-DF2": 0.31, "optB88-vdW": 0.4, "HSE06-D3(BJ)": 0.37, "spread": "0.09 eV (26%)"}, "vibrations": "calculated", "log10_prefactor_per_second_at_400_C": 13.3, "notes_on_the_results": {"doubts": ["Another proposed path, which might be lower, came to nothing in DFT."]}}, "other_reactions": [{"equation": "MoCl₅ → MoCl₄* + Cl*", "no_result": "DFT followed it, but its top, its product or its rate was unsound, so its values are left out. As calculated it wasn't clearly faster than those that are given, though it might be."}]}}, "inhibitor_on_the_clean_surfaces": {"Co(0001)": {"cell": "0.84 nm², 64 atoms before the gas, 3×3 k-points and 540 eV", "whole_molecule": {"held_by": "1 bond between its C and the face's Co and 3 bonds between its O and the face's Co", "shortest_distances_Å": {"its C to the face's Co": 1.99, "its O to the face's Co": 2.01}, "its_most_stretched_bond": "C–O, by 14%", "bader_charge_of_the_bound_molecule_e": -0.57, "binding_energy_eV": {"r²SCAN+rVV10": -1.34, "rev-vdW-DF2": -1.03, "optB88-vdW": -1.06, "spread": "0.31 eV (23%)"}, "vibrations": "calculated", "desorption": {"log10_prefactor_per_second_at_400_C": 17.7, "log10_rate_constant_per_second": {"r²SCAN+rVV10": [5.9, 8.6, 10.2], "rev-vdW-DF2": [10.9, 12.1], "optB88-vdW": [8.6, 10.7, 12.0]}}}, "fastest_reaction_by_r²SCAN+rVV10_at_400_C": {"equation": "butanal → C₄H₇O* + H*, by C–H scission", "doubts": ["Some of these results are doubtful; see the notes after them."], "sort": "scission of one of its C–H bonds", "lengths_at_its_top_Å": {"C–H, parting": 1.49}, "bader_charge_of_the_gas's_atoms_at_its_end_e": -0.95, "vibrations": "calculated", "log10_prefactor_per_second_at_400_C": 13.0, "notes_on_the_results": {"doubts": ["By r²SCAN+rVV10 at 400 °C its H could return within a second, so its rate holds only if that H is carried off."]}}}, "SiO₂": {"cell": "1.45 nm², 101 atoms before the gas, 1×1 k-points and 540 eV", "whole_molecule": {"held_by": "2 hydrogen bonds between its O and the face's H", "shortest_distances_Å": {"its O to the face's H": 1.8}, "bader_charge_of_the_bound_molecule_e": 0.05, "binding_energy_eV": {"r²SCAN+rVV10": -1.19, "rev-vdW-DF2": -1.14, "optB88-vdW": -1.36, "HSE06-D3(BJ)": -1.23, "ωB97M-V": -1.19, "spread": "0.22 eV (18%)"}, "vibrations": "calculated", "desorption": {"log10_prefactor_per_second_at_400_C": 17.8, "log10_rate_constant_per_second": {"r²SCAN+rVV10": [7.6, 9.9, 11.3], "rev-vdW-DF2": [8.1, 10.2, 11.6], "optB88-vdW": [5.9, 8.6, 10.2], "HSE06-D3(BJ)": [7.2, 9.5, 11.0], "ωB97M-V": [7.6, 9.9, 11.3], "spread": [2.2, 1.6, 1.4]}}}, "fastest_reaction_by_r²SCAN+rVV10_at_400_C": {"equation": "butanal → C₄H₈O*, with new covalent bonds", "sort": "a reaction in which the face's O–Si bond parts", "lengths_at_its_top_Å": {"O–Si, parting": 1.91, "C–O, forming": 1.87, "O–Si, forming": 1.84}, "bader_charge_of_the_gas's_atoms_at_its_end_e": -0.22, "vibrations": "calculated and estimated", "log10_prefactor_per_second_at_400_C": 12.0}, "other_reactions": [{"equation": "O–H* + butanal → O–(butanal·H)*", "notes_on_the_results": {"doubts": ["At 400 °C its product mostly falls back."]}}]}}, "inhibitor_layers": {"Co(0001)": {"form": "a layer of C₄H₇O from butanal, held by C–Co and O–Co bonds (butanal → C₄H₇O* + ½ H₂)", "molecules_in_the_cell": 9, "molecules_per_nm2": 6.1, "height_Å": 6.1, "bonds_to_the_face": {"C–Co": {"for_each_molecule": 1.8, "mean_Å": 2.03}, "O–Co": {"for_each_molecule": 1.7, "mean_Å": 2.11}}, "share_of_the_face_hidden_from_above": 1.0, "widest_opening_from_above_Å": 0.0, "widest_opening_with_one_missing_Å": 2.5, "energy_of_adding_the_first_eV": {"r²SCAN+rVV10": -1.0, "rev-vdW-DF2": -0.88, "optB88-vdW": -0.9, "spread": "0.12 eV (12%)"}, "loss_by_heat": {"equation": "C₄H₇O* → C₃H₇* + CO*", "doubts": ["Some of these results are doubtful; see the notes after them."], "reaction_energy_eV": {"r²SCAN+rVV10": 0.63, "rev-vdW-DF2": 0.26, "optB88-vdW": 0.33, "spread": "0.37 eV (59%)"}, "vibrations": "calculated and estimated", "log10_rate_of_crossing_its_top_per_molecule_per_second": {"r²SCAN+rVV10": [2.5, 4.9, 6.5], "rev-vdW-DF2": [5.9, 7.6, 8.6], "optB88-vdW": [5.4, 7.1, 8.3], "spread": [3.4, 2.7, 2.1]}, "notes_on_the_results": {"doubts": ["By r²SCAN+rVV10 at 400 °C its product mostly falls back, so its rate of crossing is an upper limit on its decomposing by this path.", "In C₄H₇O* → C₃H₇* + CO* nothing was followed to the gas. Its products lie where the path ended, which may be far above their lowest places. So the molecule may decompose nearly as fast as it crosses that top."]}}, "loss_by_H₂": {"equation": "C₄H₇O* + H₂ → butanal + H*", "doubts": ["Some of these results are doubtful; see the notes after them."], "reaction_energy_with_the_by_product_in_the_gas_eV": {"r²SCAN+rVV10": 0.49, "rev-vdW-DF2": 0.03, "optB88-vdW": 0.24, "spread": "0.46 eV (94%)"}, "the_same_with_the_product_settled_to_a_lower_form_which_the_rates_do_not_use_eV": {"r²SCAN+rVV10": 0.29, "rev-vdW-DF2": -0.01, "optB88-vdW": 0.2, "spread": "0.30 eV (103%)"}, "vibrations": "calculated", "log10_rate_per_molecule_per_second": {"r²SCAN+rVV10": [-1.3, -0.3, 0.4], "rev-vdW-DF2": [2.4, 2.6, 2.7], "optB88-vdW": [1.3, 1.7, 2.0], "spread": [3.7, 2.9, 2.3]}, "notes_on_the_results": {"doubts": ["Bonds changed as its surface was relaxed, so that may differ from its description.", "Its saddle is that of one stage of the reaction, and wasn't joined to the reactants and the product, so a higher one may lie on the way.", "This is of H₂'s binding. No bound state of the whole molecule was found.", "The layer is crowded, in that its weakest molecule gains 0.4 eV less than a lone one in r²SCAN+rVV10. Any one molecule's loss can relieve that, so a fast loss may only thin the layer."]}}}, "SiO₂": {"no_layer": "No layer was built, since by r²SCAN+rVV10 the whole molecule leaves within a second even at 100 °C, and no reaction that was found would leave a lasting product within an hour at 1 kPa and up to 400 °C."}}, "precursor_on_a_full_layer": {"Co(0001)": {"note": "These take the layer as given, though r²SCAN+rVV10 doesn't show it to stay at 250 or 400 or 550 °C.", "cell": "1.47 nm², with 220 atoms in the slab and its layer, 2×2 k-points and a cutoff of 540 eV", "doubts": ["Some of these results are doubtful; see the notes after them."], "whole_molecule": {"held_by": "the charge that it has traded with the surface, with no bond or hydrogen bond, going by distances", "shortest_distances_Å": {"its Mo to an inhibitor's H": 2.81}, "height_of_its_Mo_above_the_undisturbed_layer's_highest_heavy_atom_Å": 3.0, "bader_charge_of_the_bound_molecule_e": -0.57, "binding_energy_eV": {"r²SCAN+rVV10": -1.22, "rev-vdW-DF2": -0.87, "optB88-vdW": -1.07, "spread": "0.35 eV (29%)"}, "vibrations": "estimated", "desorption": {"log10_prefactor_per_second_at_400_C": 16.8, "log10_rate_constant_per_second": {"r²SCAN+rVV10": [6.5, 8.8, 10.3], "rev-vdW-DF2": [9.9, 11.4, 12.4], "optB88-vdW": [7.9, 9.9, 11.1], "spread": [3.4, 2.6, 2.1]}}}, "fastest_reaction_by_r²SCAN+rVV10_at_400_C": {"equation": "MoCl₅ → MoCl₄* + Cl*", "doubts": ["Some of these results are doubtful; see the notes after them."], "sort": "scission of its Mo–Cl bond", "lengths_at_its_top_Å": {"Mo–Cl, parting": 3.05}, "reaction_energy_eV": {"r²SCAN+rVV10": -0.84, "rev-vdW-DF2": -0.72, "optB88-vdW": -0.93, "spread": "0.21 eV (25%)"}, "vibrations": "from the clean face and estimated", "log10_prefactor_per_second_at_400_C": 12.1, "notes_on_the_results": {"doubts": ["Its saddle wasn't followed down to the reactants and the products.", "Its product is a neutral MoCl₄ with no bond to the face or the layer, which could desorb. That wasn't calculated, so its rate isn't that of anything's staying, and leaves out any escape before that product falls back.", "The search moved inhibitors by up to 1.9 Å across the face, and the energies include that. No barrier to those moves was calculated, so the layer may block more than this shows."]}}, "notes_on_the_results": {"doubts": ["The bound precursor is partly or wholly an ion, with no bond to the face or the layer. Such ions repel, so this binding holds only for about one to a cell, and doesn't show that they would fill the sites. No hybrid checked that transfer of charge, which semilocal functionals tend to overstate."]}}}, "comparison": {"about": "These are calculated steps on ideal slabs, and no forecast of whether or where a film grows, even where the methods agree. A rule that we built on such steps called 22 of 50 published cases of selective deposition rightly (44%), where always saying “no selectivity” gets 25. What follows comes from the same states as the rates above. The precursor's uptake is how often an empty site gains it for at least a second. Where the bound molecule stays that long, every collision is assumed to count, less any that a calculated saddle before that state turns back. Otherwise it's the collisions times the chance of its likeliest reaction that leaves its central atom there. It has a range where a product can fall back or carry that atom off, or where the whole molecule, if it ignored its neighbours, would fill most sites but leaves within a second, as the further step that uses that state up takes a second or no time. Where r²SCAN+rVV10 has a by-product leave within that second, its calculated exit is the further step, and gives no range. By our own criterion the inhibitor stays where a lone molecule takes the layer's form within 100 s at 100 Pa, and then can't return to the gas within a second. A form that loses an H to a metal, or an acidic one to a bare metallic nitride's N or a metal's adsorbed O (whose hop to the metal is assumed), stays instead unless it's over 0.2 eV uphill in free energy, with that H adsorbed or gone as H₂ at 0.1 Pa, and always where we lack the H's energy. The layer is then taken to be complete, unless heat removes one of its molecules, or takes one over the top of a scission on a metal (other than a β hydrogen's), within a second, which may only thin it, and the precursor then has no rate. Nor has it where a form that wouldn't last crosses such a top, or loses one of two fragments other than H, sooner than it returns to the gas. Otherwise, where no form stays the surface is taken to be clean, though a few molecules may still break there, and where only another form does, whose layer wasn't calculated, the precursor has no rate. A layer is full by our own cut-off on what a further molecule gains, and a missing molecule's site is as it was before the inhibitor came. Further bonds, cross-links and reactions of a molecule's leftover ligands are left out, and only a few sorts of loss were searched. A form that has given off a by-product is assumed not to return, though on a hydroxylated oxide it might, by taking a neighbouring OH's proton.", "the_inhibitor's_fate": {"Co(0001)": {"r²SCAN+rVV10": ["thins or decomposes", "thins or decomposes", "thins or decomposes"], "rev-vdW-DF2": ["thins or decomposes", "thins or decomposes", "thins or decomposes"], "optB88-vdW": ["thins or decomposes", "thins or decomposes", "thins or decomposes"]}, "SiO₂": {"r²SCAN+rVV10": ["reacts too slowly to stay", "reacts too slowly to stay", "reacts too slowly to stay"], "rev-vdW-DF2": ["reacts too slowly to stay", "reacts too slowly to stay", "doesn't stay"], "optB88-vdW": ["reacts too slowly to stay", "reacts too slowly to stay", "doesn't stay"], "HSE06-D3(BJ)": ["reacts too slowly to stay", "reacts too slowly to stay", "reacts too slowly to stay"], "ωB97M-V": ["reacts too slowly to stay", "reacts too slowly to stay", "reacts too slowly to stay"]}}, "log10_of_the_precursor's_uptake_on_Co(0001)_over_that_on_SiO₂": {"without the inhibitor": {"r²SCAN+rVV10": [1.0, 1.8, 2.2], "rev-vdW-DF2": [2.0, 2.5, 2.8], "optB88-vdW": [0.0, 0.4, 1.0], "spread": [2.0, 2.1, 1.8]}}, "at_400_C": {"the inhibitor": "By r²SCAN+rVV10, on Co(0001) the inhibitor thins or decomposes, and on SiO₂ it reacts too slowly to stay. On Co(0001) the layer's form lasts only if the H that it loses is carried off. On Co(0001) heat breaks up a better-held molecule of the layer in very roughly 10^-5 s (C₄H₇O* → C₃H₇* + CO*, +0.6 eV), though its fragments may rejoin. What that leaves can differ from the calculated gap. On Co(0001) H₂ removes a better-held molecule of the layer in very roughly 10^0 s (C₄H₇O* + H₂ → butanal + H*, +0.5 eV), which may only thin it, as it's crowded. What that leaves can differ from the calculated gap.", "without the inhibitor": "By r²SCAN+rVV10, on Co(0001) the precursor binds by 4.7 eV and stays, and is assumed to be taken up at every collision, which is an upper limit, as any barrier on its way in is left out. On Co(0001) its bound state already has a bond far longer than in the gas, and so is partly reacted. On SiO₂ the precursor is taken up by reacting (O–H* + MoCl₅ → O–MoCl₄* + HCl), at about 10^2 s⁻¹. On SiO₂ that reaction may have an easier way than the one that is given, so the rate may be too low. Its calculated uptake is at least tenfold faster on Co(0001) by r²SCAN+rVV10 and rev-vdW-DF2, but within tenfold on the two by optB88-vdW. It's over 1 s⁻¹ on both by all 3 methods."}}}